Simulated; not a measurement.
{"formula": "Li6TeS2", "space_group": "I4/mmm", "property": "spin–orbit splittings at the band edges", "method": {"name": "r²SCAN with spin–orbit coupling", "program": "dft", "known_error": "In our tests on 11 semiconductors with no atom heavier than tellurium, r²SCAN's split-off energies were typically 5% under the measured ones (in Carrier and Wei, arXiv:cond-mat/0403409), while its gaps are usually too narrow, and its spin splittings have had only one test against measurement (Sakano et al., arXiv:1205.3005)."}, "notes": ["The bands, and so the gap, were made self-consistent with spin–orbit coupling, with no atom moved.", "The crystal has an inversion, which with time reversal keeps every level twofold, so no band's spins are split.", "Coordinates of k are in the reciprocal axes of the conventional cell.", "The remaining notes are on the crystal's structure and ground state.", "The gap in r²SCAN is typically 20 to 30% too narrow, by our tests."], "structure": {"cell": {"a": 4.199, "c": 18.11}, "sites": [["Li", "4d", 0, 0.5, 0.25], ["Li", "8g", 0, 0.5, 0.095], ["Te", "2a", 0, 0, 0], ["S", "4e", 0, 0, 0.3271]], "relaxed_in": "r²SCAN", "starting_structure": "a calculated one from the Alexandria database"}, "values": {"r²SCAN_gap_without_the_coupling_eV": 2.81, "r²SCAN_gap_with_the_coupling_eV": 2.75, "valence_top_at": "Γ", "conduction_bottom_at": "zone-boundary point k = (0.5, 0.5, 0)", "valence_spin_splitting_meV": 0, "valence_spin_splitting_coefficient_α_eV_Å": 0, "conduction_spin_splitting_meV": 0, "conduction_spin_splitting_coefficient_α_eV_Å": 0}, "ground_state": {"method": "r²SCAN", "program": "dft", "energy_above_hull_meV_per_atom": 38, "magnetic_order": "none"}, "notes_on_the_results": {"notes": ["Without the coupling, neither edge is a threefold level that lies clear of the other bands, so no split-off energy is given."]}, "run_times": {"this_property": ["r²SCAN+SOC single point with band energies (9 atoms, 64 k-points, with a search for the band edges over many further k-points): 9 s on 16 vCPUs (Intel Xeon)."]}}